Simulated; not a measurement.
{"formula": "C18H36F6N4NiO6S4", "space_group": "P-1", "property": "Bader charges", "method": {"name": "r²SCAN+rVV10, with Bader's analysis of the density", "program": "our DFT code", "known_error": "In our tests on over 100 crystals, our DFT code's and VASP's mean charges of an element differed by 0.01 e in the median, and by about 0.3 e at most, in perchlorates, where our DFT code's match a calculation with all the electrons."}, "notes": ["Sites are numbered by element in the order of the structure's list, and are given only where an element's atoms differ by 0.05 e or more.", "A Bader charge is not an oxidation state: in a salt it's usually smaller, and in an alloy it also counts how the atoms share the space.", "Our own script averages the atoms' charges, and gives any maximum of the density on a bond between two like atoms of a non-metal or metalloid to those atoms.", "The remaining notes are on the crystal's structure and ground state.", "In a crystal of molecules, the gap in r²SCAN+rVV10 was typically 35 to 45% narrower than by G₀W₀ in our tests."], "structure": {"cell": {"a": 8.892, "b": 9.138, "c": 9.733, "alpha": 73.21, "beta": 70.3, "gamma": 64.18}, "sites": [["N", "2i", 0.0274, 0.8593, 0.1918], ["N", "2i", 0.2103, 0.8358, 0.9109], ["H", "2i", 0.0108, 0.8482, 0.4154], ["H", "2i", 0.0491, 0.537, 0.3517], ["H", "2i", 0.0528, 0.2897, 0.8737], ["H", "2i", 0.0849, 0.9989, 0.2884], ["H", "2i", 0.118, 0.3173, 0.5387], ["H", "2i", 0.1194, 0.7306, 0.8066], ["H", "2i", 0.201, 0.8791, 0.5536], ["H", "2i", 0.2041, 0.6057, 0.0294], ["H", "2i", 0.2186, 0.1435, 0.7687], ["H", "2i", 0.2348, 0.6459, 0.2603], ["H", "2i", 0.2893, 0.9765, 0.6171], ["H", "2i", 0.2846, 0.8211, 0.1609], ["H", "2i", 0.3023, 0.8869, 0.8788], ["H", "2i", 0.3432, 0.6862, 0.7472], ["H", "2i", 0.4048, 0.6225, 0.9902], ["H", "2i", 0.4494, 0.2083, 0.6626], ["H", "2i", 0.4443, 0.2782, 0.4717], ["H", "2i", 0.4776, 0.6315, 0.4421], ["Ni", "1a", 0, 0, 0], ["C", "2i", 0.0102, 0.0572, 0.6826], ["C", "2i", 0.0799, 0.3673, 0.6398], ["C", "2i", 0.0874, 0.2338, 0.7771], ["C", "2i", 0.1888, 0.926, 0.6498], ["C", "2i", 0.2128, 0.7473, 0.1674], ["C", "2i", 0.217, 0.784, 0.7772], ["C", "2i", 0.2658, 0.6881, 0.0238], ["C", "2i", 0.2785, 0.2418, 0.0584], ["C", "2i", 0.428, 0.3149, 0.5746], ["O", "2i", 0.1923, 0.1701, 0.3439], ["O", "2i", 0.35, 0.3563, 0.2336], ["O", "2i", 0.5014, 0.9369, 0.7831], ["S", "2i", 0.2175, 0.4744, 0.6217], ["S", "2i", 0.3355, 0.204, 0.2341], ["F", "2i", 0.1277, 0.3692, 0.0555], ["F", "2i", 0.2624, 0.1086, 0.0424], ["F", "2i", 0.3983, 0.2761, 0.9419]], "relaxed_in": "r²SCAN+rVV10", "starting_structure": "a measured one from the Crystallography Open Database"}, "values": {"mean_charges_e": {"N": -1.06, "H": 0.08, "Ni": 0.87, "C": 0.33, "O": -1.4, "S": 1.76, "F": -0.68}, "charges_of_unlike_sites_e": {"N1": -1.03, "N2": -1.1, "H1": 0.06, "H2": 0.07, "H3": 0.04, "H4": 0.06, "H5": 0.08, "H6": 0.05, "H7": 0.05, "H8": 0.05, "H9": 0.06, "H10": 0.08, "H11": 0.03, "H12": 0.05, "H13": 0.46, "H14": 0.05, "H15": 0.07, "H16": 0.08, "H17": 0.06, "H18": 0.04, "C1": 0.28, "C2": -0.11, "C3": 0.28, "C4": 0.03, "C5": 0.28, "C6": 0.3, "C7": 0.31, "C8": 1.78, "C9": -0.15, "S1": -0.01, "S2": 3.52}, "mean_basin_volumes_Å3": {"N": 8.8, "H": 5.8, "Ni": 12.1, "C": 7.6, "O": 17.6, "S": 16.4, "F": 14.6}}, "ground_state": {"method": "r²SCAN+rVV10", "program": "our DFT code", "energy_above_hull_meV_per_atom": 233, "magnetic_order": "none"}, "notes_on_the_results": {"notes": ["The remaining notes are on the crystal's structure and ground state.", "Its volume ends 5% smaller than in the measured structure from which it began. The calculation leaves out thermal and zero-point expansion."]}, "run_times": {"this_property": ["Our DFT code, r²SCAN+rVV10 single point with Bader charges (75 atoms, 80 k-points): 63 s on 16 vCPUs (AMD EPYC)."]}}